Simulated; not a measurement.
{"material": "amorphous Zr₀.₆Y₀.₄O₁.₈ on monolayer MoS₂", "family": "amorphous insulators on monolayer channels", "design": {"channel": "MoS2", "host": "Zr", "guest": "Y", "share": 0.4, "nitrogen": 0}, "what": "one cell of amorphous Zr₀.₆Y₀.₄O₁.₈", "formula": "Y14Zr21O63", "method": "Quenched from the melt with the learned potential PET-MAD, which also gave the vibrations, and relaxed with its cell in r²SCAN (our DFT code). The gap with vibrations is from one snapshot, so its difference from the gap at rest is noisy. A gap is at Γ. It passes over one filled level for every 20 anions, and up to as many empty ones that are spread over fewer than ten atoms. The optical permittivity is from r²SCAN in VASP.", "check_against_measurements": {"summary": "This method failed its check, against 20 barriers for holes by photoemission on MoS₂ and WS₂ of one or more layers. A change of insulator was 1.31 eV off (root mean square), where 0.5 was allowed and predicting no change gives 1.28. The values were 1.0 eV off, and the worst, one each of TiO₂ and ZnO, 2.5 eV. Three changes of channel on silica were 0.95 eV off, against 0.57. Six conduction edges by internal photoemission were from 0.4 eV too low to 1.4 eV too high. These figures are from before hydrogen was tethered to the anions in the melt. The channel's gap, which the barrier for electrons subtracts, is unchecked, as are the density, the permittivity and the bonds.", "properties": {}}, "caveats": ["By our own rule, a cell is partly crystallised if its cations' strongest Bragg peak is over half a perfect crystal's. Glassy ones have 0.15 to 0.4 of it, and some lie between.", "The hybrid's gaps of these glasses can miss those of real films by about 2 eV either way. Silica's is 9.9 eV against a measured 8.9 (Afanas'ev and Stesmans, 2000)."], "quench_ps": 13.8, "partly_crystallised": false, "density_g_cm3": 5.375, "optical_permittivity_zz": 4.353, "gap_ev": {"r2scan": 4.317, "hse06": 5.392, "dielectric_dependent_pbe0": 5.964, "dielectric_dependent_pbe0_with_vibrations": 5.659}, "cations": {"Y": {"anions_around": 7.286, "median_bond_angstrom": 2.349}, "Zr": {"anions_around": 6.286, "median_bond_angstrom": 2.127}}, "largest_force_left_ev_angstrom": 0.054, "structure_from_learned_potential": {"lattice_angstrom": [[10.866, 0.0, 0.0], [0.0, 10.866, 0.0], [0.0, 0.0, 10.866]], "sites_fractional": [["O", 0.5269, 0.887, 0.8371], ["Y", 0.6885, 0.6781, 0.4082], ["Zr", 0.9048, 0.1157, 0.0173], ["Y", 0.6181, 0.994, 0.0002], ["O", 0.5937, 0.8667, 0.3238], ["O", 0.3345, 0.1889, 0.7529], ["O", 0.2302, 0.245, 0.9893], ["Y", 0.1832, 0.0243, 0.0537], ["Y", 0.932, 0.8531, 0.8702], ["Zr", 0.439, 0.5996, 0.5858], ["O", 0.2617, 0.8322, 0.0989], ["O", 0.4274, 0.2542, 0.5328], ["Zr", 0.1487, 0.0643, 0.7353], ["Zr", 0.7105, 0.9833, 0.3972], ["O", 0.6525, 0.5825, 0.9668], ["O", 0.2029, 0.2262, 0.4597], ["O", 0.6845, 0.2259, 0.6209], ["O", 0.9863, 0.9754, 0.7128], ["Zr", 0.5167, 0.1633, 0.6627], ["O", 0.0676, 0.4333, 0.3114], ["Zr", 0.743, 0.5856, 0.7891], ["Y", 0.8437, 0.129, 0.7076], ["O", 0.7593, 0.9478, 0.5925], ["O", 0.327, 0.7103, 0.429], ["O", 0.8, 0.0465, 0.2462], ["Zr", 0.1678, 0.6462, 0.0799], ["O", 0.0959, 0.2411, 0.6878], ["O", 0.8284, 0.2981, 0.346], ["O", 0.2315, 0.9313, 0.845], ["Zr", 0.9338, 0.5565, 0.5817], ["O", 0.5105, 0.9895, 0.617], ["O", 0.406, 0.4483, 0.6926], ["Zr", 0.654, 0.7027, 0.1014], ["O", 0.4937, 0.3563, 0.9845], ["O", 0.8187, 0.5204, 0.4187], ["O", 0.3048, 0.7098, 0.6795], ["Y", 0.9764, 0.868, 0.5338], ["O", 0.0583, 0.9032, 0.3256], ["O", 0.3913, 0.0294, 0.9976], ["O", 0.7725, 0.6598, 0.6104], ["O", 0.359, 0.3371, 0.242], ["Zr", 0.3716, 0.8393, 0.9299], ["O", 0.1089, 0.4647, 0.549], ["O", 0.5897, 0.3563, 0.3104], ["O", 0.1972, 0.1262, 0.2256], ["Y", 0.4029, 0.8066, 0.2561], ["O", 0.0269, 0.6807, 0.192], ["O", 0.5731, 0.1656, 0.8521], ["Y", 0.173, 0.328, 0.1684], ["O", 0.0779, 0.7182, 0.9285], ["O", 0.7256, 0.1603, 0.0436], ["Zr", 0.1515, 0.0481, 0.3903], ["O", 0.5554, 0.6463, 0.74], ["O", 0.181, 0.9672, 0.5709], ["O", 0.7589, 0.7713, 0.8231], ["O", 0.3395, 0.976, 0.3725], ["O", 0.8339, 0.8324, 0.3871], ["O", 0.8032, 0.0164, 0.8746], ["Y", 0.356, 0.8744, 0.5503], ["O", 0.3176, 0.654, 0.9307], ["O", 0.5719, 0.5129, 0.4782], ["O", 0.9184, 0.5238, 0.7785], ["O", 0.5363, 0.1283, 0.1712], ["O", 0.6528, 0.4225, 0.7916], ["Zr", 0.1592, 0.642, 0.7781], ["Zr", 0.9157, 0.8316, 0.215], ["Zr", 0.2626, 0.3423, 0.613], ["Zr", 0.686, 0.3219, 0.9423], ["O", 0.5412, 0.7619, 0.5436], ["Y", 0.4239, 0.1701, 0.3345], ["Zr", 0.3983, 0.2033, 0.9369], ["O", 0.0296, 0.673, 0.457], ["Y", 0.0052, 0.2902, 0.4659], ["O", 0.1085, 0.477, 0.0368], ["Y", 0.886, 0.4777, 0.2261], ["O", 0.7668, 0.8485, 0.0746], ["Y", 0.053, 0.3432, 0.8813], ["O", 0.5085, 0.8193, 0.072], ["O", 0.2785, 0.5802, 0.2267], ["Zr", 0.6964, 0.2158, 0.2224], ["O", 0.9898, 0.9467, 0.0686], ["O", 0.1872, 0.4605, 0.7797], ["O", 0.8579, 0.2626, 0.8699], ["O", 0.7902, 0.6606, 0.2193], ["O", 0.867, 0.3699, 0.5864], ["O", 0.987, 0.2564, 0.0983], ["Zr", 0.4487, 0.4779, 0.3126], ["O", 0.6284, 0.1493, 0.4023], ["O", 0.745, 0.3809, 0.1106], ["O", 0.5373, 0.6326, 0.2445], ["Zr", 0.6346, 0.8357, 0.6911], ["Zr", 0.1709, 0.5774, 0.3947], ["Y", 0.4645, 0.519, 0.8711], ["O", 0.9802, 0.0898, 0.4776], ["O", 0.3264, 0.4783, 0.4664], ["O", 0.0218, 0.7233, 0.684], ["O", 0.0572, 0.1101, 0.8994], ["Zr", 0.7051, 0.3567, 0.4781]]}, "structure_after_r2scan": {"lattice_angstrom": [[10.692, -0.225, -0.11], [-0.225, 10.754, 0.335], [-0.11, 0.335, 11.217]], "sites_fractional": [["O", 0.5289, 0.8771, 0.8437], ["Y", 0.6865, 0.6915, 0.4138], ["Zr", 0.8799, 0.1316, 0.0487], ["Y", 0.6214, 0.9846, 0.981], ["O", 0.6003, 0.8848, 0.3264], ["O", 0.3056, 0.1774, 0.7133], ["O", 0.2725, 0.26, 0.0051], ["Y", 0.1747, 0.0325, 0.0859], ["Y", 0.9256, 0.8839, 0.8945], ["Zr", 0.4393, 0.5889, 0.5837], ["O", 0.2535, 0.8269, 0.0954], ["O", 0.4531, 0.26, 0.5248], ["Zr", 0.1483, 0.0548, 0.7293], ["Zr", 0.7317, 0.9997, 0.3883], ["O", 0.7119, 0.5791, 0.9679], ["O", 0.1988, 0.2115, 0.4723], ["O", 0.6778, 0.2056, 0.6316], ["O", 0.9606, 0.988, 0.7174], ["Zr", 0.4988, 0.1573, 0.6784], ["O", 0.0665, 0.4132, 0.3144], ["Zr", 0.7583, 0.605, 0.7795], ["Y", 0.8541, 0.1838, 0.7338], ["O", 0.7382, 0.9367, 0.5671], ["O", 0.3156, 0.7047, 0.429], ["O", 0.7953, 0.0789, 0.2169], ["Zr", 0.162, 0.6474, 0.0693], ["O", 0.0669, 0.2328, 0.6904], ["O", 0.8223, 0.2961, 0.3573], ["O", 0.2599, 0.9031, 0.7819], ["Zr", 0.9337, 0.5462, 0.5675], ["O", 0.4855, 0.9822, 0.6302], ["O", 0.4183, 0.4233, 0.6863], ["Zr", 0.6523, 0.6925, 0.097], ["O", 0.5205, 0.3883, 0.9797], ["O", 0.7977, 0.5138, 0.4334], ["O", 0.3089, 0.6652, 0.6852], ["Y", 0.9403, 0.8679, 0.5648], ["O", 0.0823, 0.9059, 0.2768], ["O", 0.3796, 0.0214, 0.0041], ["O", 0.7932, 0.6759, 0.5991], ["O", 0.367, 0.3415, 0.2533], ["Zr", 0.3601, 0.8488, 0.9299], ["O", 0.1045, 0.4541, 0.5462], ["O", 0.6037, 0.3837, 0.3034], ["O", 0.2181, 0.1362, 0.2458], ["Y", 0.4059, 0.8166, 0.2638], ["O", 0.0066, 0.6719, 0.1626], ["O", 0.5349, 0.1581, 0.8581], ["Y", 0.1834, 0.34, 0.1761], ["O", 0.0671, 0.7278, 0.9117], ["O", 0.6843, 0.1927, 0.038], ["Zr", 0.1409, 0.0338, 0.3881], ["O", 0.5647, 0.6374, 0.7408], ["O", 0.1481, 0.9555, 0.5634], ["O", 0.7691, 0.7965, 0.7979], ["O", 0.3312, 0.9651, 0.3906], ["O", 0.8468, 0.8446, 0.3769], ["O", 0.8027, 0.0457, 0.8979], ["Y", 0.3214, 0.8551, 0.5732], ["O", 0.3078, 0.6579, 0.9333], ["O", 0.5688, 0.5123, 0.4802], ["O", 0.9441, 0.5438, 0.7604], ["O", 0.5069, 0.1573, 0.1804], ["O", 0.7043, 0.4248, 0.7844], ["Zr", 0.1322, 0.6299, 0.7758], ["Zr", 0.921, 0.8239, 0.2113], ["Zr", 0.2584, 0.3338, 0.608], ["Zr", 0.713, 0.3744, 0.9555], ["O", 0.5297, 0.7598, 0.5415], ["Y", 0.4103, 0.1643, 0.3573], ["Zr", 0.4454, 0.2068, 0.0113], ["O", 0.0055, 0.6404, 0.4103], ["Y", 0.9977, 0.2734, 0.4664], ["O", 0.1215, 0.472, 0.0245], ["Y", 0.8866, 0.4973, 0.26], ["O", 0.7671, 0.8391, 0.0604], ["Y", 0.0975, 0.3105, 0.897], ["O", 0.5123, 0.8149, 0.0729], ["O", 0.2612, 0.5736, 0.2265], ["Zr", 0.685, 0.2408, 0.222], ["O", 0.972, 0.9604, 0.0746], ["O", 0.2064, 0.4514, 0.7872], ["O", 0.8834, 0.2795, 0.9054], ["O", 0.7749, 0.6693, 0.2329], ["O", 0.8631, 0.3531, 0.5869], ["O", 0.0402, 0.2129, 0.0892], ["Zr", 0.4502, 0.4832, 0.3233], ["O", 0.6287, 0.1545, 0.3935], ["O", 0.7932, 0.3814, 0.1259], ["O", 0.5293, 0.6447, 0.2507], ["Zr", 0.6157, 0.8414, 0.6831], ["Zr", 0.1709, 0.5706, 0.393], ["Y", 0.4114, 0.5109, 0.8523], ["O", 0.9582, 0.0679, 0.4424], ["O", 0.3245, 0.4695, 0.4688], ["O", 0.0604, 0.7098, 0.6276], ["O", 0.0988, 0.0776, 0.8981], ["Zr", 0.6885, 0.3418, 0.4829]]}, "run_times": ["r²SCAN and HSE06 on the channel in our DFT code, 2 runs (3 to 12 atoms): 8 to 30 s each on 16 vCPUs (AMD EPYC, Intel Xeon).", "melt, quench and vibrations of the glass with PET-MAD, 6 runs (98 atoms): 1,517 to 1,562 s each on 4 vCPUs (AMD EPYC).", "r²SCAN relaxation of the glass in our DFT code, 6 runs (98 atoms): 111 to 409 s each on 16 vCPUs (AMD EPYC).", "levels of the glass in our DFT code, once with HSE06 and twice with dielectric-dependent PBE0, 6 runs (98 atoms): 197 to 481 s each on 16 vCPUs (AMD EPYC, Intel Xeon).", "melt and quench of the film with PET-MAD, 16 runs (124 atoms): 1,610 to 2,078 s each on 4 vCPUs (AMD EPYC).", "relaxation of the sheet on the film with PET-MAD and D3, 16 runs (160 atoms): 314 to 682 s each on 4 vCPUs (AMD EPYC, Intel Xeon).", "r²SCAN+rVV10 relaxation of the stack in our DFT code, 16 runs (160 atoms): 63 to 151 s each on 16 vCPUs (AMD EPYC, Intel Xeon)."]}